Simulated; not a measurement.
{"formula": "Ag2Al3", "space_group": "P-1", "property": "relaxed structure and formation energy", "method": {"name": "r²SCAN", "program": "dft", "known_error": "On alloys and other crystals with few anions or none in our tests, it missed measured formation enthalpies by 0.05 eV per atom and volumes by 1.5% on average. Its competing phases and elements may have used any of our builds. Put on one zero, their energies agreed within 0.13 meV per atom in nine of ten, but about one magnetic run in fifty ended in another state."}, "notes": ["A learned potential took the relaxation's first steps, and DFT finished it. No distortion of lower symmetry was looked for, except any that an order of spins or orbitals brings, so the crystal may be unstable against one.", "The hull is built from a list of measured and predicted phases of these elements, in the same method. Most of those were relaxed by a learned potential and then loosely by DFT, which in a few left the potential's cell as it was.", "In our tests the cohesive energies of 22 transition metals missed by 0.4 eV per atom on average, and a compound carries its elements' errors in proportion.", "The states at the Fermi level are averaged over about 0.1 eV.", "A label such as Ag1 counts that element's sites, in the structure's order.", "The formation energy is relative to fcc Ag and fcc Al."], "values": {"formation_energy_eV_per_atom": 0.019, "energy_above_hull_meV_per_atom": 54, "cohesive_energy_eV_per_atom": 3.28, "band_gap_eV": 0.0, "states_at_fermi_level_per_eV_per_atom": 0.31, "unenhanced_sommerfeld_coefficient_mJ_per_K2_per_mol_of_atoms": 0.74, "density_g_per_cm3": 6.0, "volume_Å3_per_atom": 16.42, "magnetic_order": "none", "dimensions_of_bonding": 3, "is_polar": false, "nearest_neighbours_Å": {"Ag–Al": 2.77, "Al–Al": 2.78}, "neighbours": {"Ag1": "7 Al at 2.81 to 2.88 Å and 5 Ag at 2.83 to 2.94 Å [cuboctahedron]", "Ag2": "9 Al at 2.77 to 2.90 Å and 3 Ag (1 at 2.83, 1 at 2.92 and 1 at 2.94 Å) [cuboctahedron]", "Al1": "5 Ag at 2.77 to 2.87 Å and 7 Al at 2.84 to 2.90 Å [cuboctahedron]", "Al2": "8 Al at 2.78 to 2.90 Å and 4 Ag (2 at 2.81, 1 at 2.84 and 1 at 2.87 Å) [cuboctahedron]", "Al3": "5 Al at 2.81 to 2.87 Å and 7 Ag at 2.82 to 2.90 Å [cuboctahedron]"}, "lowest_mixture_of_other_formulas": [{"formula": "AgAl", "space_group": "Pmmn", "share_of_atoms": 0.8, "formation_energy_eV_per_atom": -0.043, "structure_is_from": "Alexandria"}, {"formula": "Al", "share_of_atoms": 0.2}], "energy_above_that_mixture_meV_per_atom": 54}, "structure": {"cell": {"a": 4.955, "b": 4.975, "c": 7.485, "alpha": 71.72, "beta": 69.94, "gamma": 80.19}, "sites": [["Ag", "2i", 0.1549, 0.2538, 0.4469], ["Ag", "2i", 0.2468, 0.7504, 0.7597], ["Al", "2i", 0.0433, 0.7494, 0.1535], ["Al", "2i", 0.3562, 0.2453, 0.0487], ["Al", "2i", 0.4423, 0.7475, 0.3526]], "relaxed_in": "r²SCAN", "before_relaxation": {"source": "a calculated one from the Alexandria database", "space_group": "P-1", "cell": {"a": 5.107, "b": 5.177, "c": 7.287, "alpha": 69.69, "beta": 71.16, "gamma": 79.31}, "sites": [["Ag", "2i", 0.154, 0.2558, 0.4467], ["Ag", "2i", 0.252, 0.7464, 0.7613], ["Al", "2i", 0.043, 0.7541, 0.1527], ["Al", "2i", 0.3585, 0.2466, 0.0457], ["Al", "2i", 0.4406, 0.7532, 0.3533]]}}, "notes_on_the_results": {"notes": ["Another structure of this formula, one from Alexandria in space group Immm, lies 31 meV per atom below the crystal. That structure has a formation energy of −0.011 eV per atom and 16.3 Å³ per atom, and is listed with 5 atoms in its primitive cell. On its own mesh of k-points, that structure's gap is zero in r²SCAN.", "No lower state came from starting with parallel spins."]}, "run_times": {"relaxation_and_ground_state": ["The learned potential PET-MAD, first guess at the structure, which DFT may not use (10 atoms): 16 s on 4 vCPUs (Intel Xeon).", "r²SCAN single point (10 atoms, 72 k-points, spin-polarised): 16 s on 4 vCPUs (Intel Xeon).", "r²SCAN single point, 4 runs (10 atoms): from 5 s to 11 s (both of those: 216 k-points, spin-polarised, light settings) on 16 vCPUs, summing to 31 s.", "r²SCAN relaxation, 2 runs (10 atoms): 22 s (540 k-points, 12 steps) and 31 s (280 k-points, 9 steps) on 16 vCPUs.", "r²SCAN single point with band energies (10 atoms, 300 k-points, bands at 725 k-points): 17 s on 16 vCPUs (AMD EPYC).", "Together these used 29 vCPU-minutes."]}}